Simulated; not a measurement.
{"formula": "Hf3Cu4Si4", "space_group": "Immm", "property": "surface energy and work function", "of": {"face": "(0 0 1)", "terminations": ["half a plane of Hf, with 2 Cu at 0.60 Å beneath it as cut", "half a plane of Hf, with HfSi2 at 1.61 Å beneath it as cut"]}, "method": {"name": "r²SCAN on a slab", "program": "dft", "known_error": "In our r²SCAN tests, work functions were 0.2 eV too low on average and up to 0.7 (37 faces of 16 crystals), and five elements' mean surface energies within 21% of measurement; compounds' are untested."}, "notes": ["The surface stress is rough: in our test on one face of a metal, it went from 0.8 to 1.9 N/m with the mesh and the thickness.", "The cut leaves half of one plane on each side, and a face that ends in a whole plane can have very different values.", "The cut breaks 28.4 Hf–Cu (2.82 to 3.19 Å), 16.2 Hf–Si (2.79 to 2.85 Å), 8.1 Cu–Si (2.32 Å) and 6.1 Hf–Hf (3.21 to 3.55 Å) bonds per nm², for the two new faces together.", "The slab's two sides differ, so its energy and stress are their means, and any pair of numbers is in the order of the terminations.", "The slab is bare and stoichiometric. A learned potential (PET-OMat) chose its cut and starting positions, from which r²SCAN relaxed it, with its middle held. A reconstruction may have been missed, and no other thickness was tried.", "The values leave out spin–orbit coupling."], "values": {"mean_surface_energy_J_per_m2": 1.95, "work_function_eV": [4.11, 3.42], "mean_tensile_surface_stress_averaged_over_directions_N_per_m": 1.0, "outer_atoms_move_out_from_slab_middle_A": [{"Hf": -0.17}, {"Hf": -0.31}]}, "structure": {"cell": {"a": 3.896, "b": 6.33, "c": 12.944}, "sites": [["Hf", "2a", 0, 0, 0], ["Hf", "4j", 0.5, 0, 0.3758], ["Cu", "8l", 0, 0.3069, 0.3297], ["Si", "4h", 0, 0.1919, 0.5], ["Si", "4i", 0, 0, 0.2155]], "relaxed_in": "r²SCAN", "starting_structure": "a calculated one from the Materials Project", "slab": {"atoms": 44, "thickness_A": 12.9, "surface_cell": {"a": 3.9, "b": 12.66, "gamma": 90.0}}}, "ground_state": {"method": "r²SCAN", "program": "dft", "energy_above_hull_meV_per_atom": 2, "magnetic_order": "none"}, "notes_on_the_results": {"notes": ["Another cut of this face gives 1.89 J/m², as the mean of its two sides."]}, "run_times": {"this_property": ["The learned potential PET-OMat, first guess at the structure, which DFT may not use (11 atoms): 9 s on 4 vCPUs (AMD EPYC).", "The learned potential PET-OMat, screening and relaxations of candidate slabs, 3 runs (at most 112 atoms): from 43 s (1 face) to 5.1 min (13 faces) on 16 vCPUs (AMD EPYC), summing to 7.3 min.", "r²SCAN relaxation in a fixed cell, 4 runs (cell with vacuum): from 34 s (22 atoms, 60 k-points, 5 steps) to 99 s (55 atoms, 20 k-points, 6 steps) on 16 vCPUs (AMD EPYC), summing to 4.6 min.", "r²SCAN single point, 8 runs: from 35 s (22 atoms, 126 k-points, cell with vacuum) to 2.1 min (55 atoms, 48 k-points, cell with vacuum) on 16 vCPUs (AMD EPYC), summing to 11 min.", "Together these used 6.0 vCPU-hours.", "These runs were for 4 cuts of its faces together."]}}